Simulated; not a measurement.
{"formula": "CdSbAsO6", "space_group": "P-31c", "property": "spin–orbit splittings at the band edges", "method": {"name": "r²SCAN with spin–orbit coupling", "program": "dft", "known_error": "In our tests on 11 semiconductors with no atom heavier than tellurium, r²SCAN's split-off energies were typically 5% under the measured ones (in Carrier and Wei, arXiv:cond-mat/0403409), while its gaps are usually too narrow, and its spin splittings have had only one test against measurement (Sakano et al., arXiv:1205.3005)."}, "notes": ["The bands, and so the gap, were made self-consistent with spin–orbit coupling, with no atom moved.", "The crystal has an inversion, which with time reversal keeps every level twofold, so no band's spins are split.", "The remaining notes are on the crystal's structure and ground state.", "The gap in r²SCAN is typically 20 to 30% too narrow, by our tests."], "values": {"r²SCAN_gap_without_the_coupling_eV": 2.64, "r²SCAN_gap_with_the_coupling_eV": 2.65, "valence_top_at": "M", "conduction_bottom_at": "Γ", "valence_spin_splitting_meV": 0, "valence_spin_splitting_coefficient_α_eV_Å": 0, "conduction_spin_splitting_meV": 0, "conduction_spin_splitting_coefficient_α_eV_Å": 0}, "structure": {"cell": {"a": 5.063, "c": 9.687}, "sites": [["Cd", "2b", 0, 0, 0], ["Sb", "2c", "1/3", "2/3", 0.25], ["As", "2d", "2/3", "1/3", 0.25], ["O", "12i", 0.0211, 0.3813, 0.6418]], "relaxed_in": "r²SCAN", "starting_structure": "a calculated one from the Alexandria database"}, "ground_state": {"method": "r²SCAN", "program": "dft", "energy_above_hull_meV_per_atom": 14, "magnetic_order": "none"}, "notes_on_the_results": {"notes": ["Without the coupling, neither edge is a threefold level that lies clear of the other bands, so no split-off energy is given."]}, "run_times": {"this_property": ["r²SCAN+SOC single point with band energies (18 atoms, 48 k-points, with a search for the band edges over many further k-points): 8 s on 16 vCPUs (AMD EPYC)."]}}